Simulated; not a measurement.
{"formula": "Mg2Ga", "space_group": "P-62m", "property": "orbital make-up of the electronic states", "method": {"name": "r²SCAN, with Löwdin's projections of the states", "program": "our DFT code", "known_error": "In our tests on 61 crystals, our DFT code and VASP agreed within 0.05 eV on a centre and 1 point on a share nine times in ten, but another choice of orbitals often changes a share by 10 to 60% of itself, and typically moves a centre by 0.1 eV, or by 0.3 for an early metal's d and 0.7 for a metal's p."}, "notes": ["Our DFT code projects the states on free atoms' orbitals, made orthogonal by Löwdin's method, and our own script averages over energy, so counts and shares are approximate.", "A shell's centre is the mean energy of the middle 80% of its filled states, over all its element's atoms, and its marks are the means around their 10% and 90% points. Its count includes its share of the bonds, so a formally empty shell has one too.", "Energies are from the Fermi level, and states are counted down to −17 eV. A shell may have gaps between its marks, so its centre is a mean and needn't be a level. Weight in a distant band can pull a mark far out, and the centre too.", "Densities of states are of both spins, and are converged to about 5%, except beside narrow peaks and in dips. Those at the Fermi level are averaged over about 0.1 eV, so beside a steep edge they take in its tail.", "The rest of the states lies in shells that aren't named, such as most elements' outer s, or in no orbital, as between the atoms. Most metals' empty p shells aren't projected on, so their neighbours' counts and shares take in part of that weight."], "values": {"filled_shells": {"Ga 4s": {"electrons_per_atom": 1.6, "centre_eV": -6.33, "lower_mark_eV": -8.4, "upper_mark_eV": -2.3}, "Ga 4p": {"electrons_per_atom": 3.6, "centre_eV": -2.44, "lower_mark_eV": -5.3, "upper_mark_eV": -0.5}}, "states_at_the_fermi_level_per_eV_per_atom": 0.3, "mean_states_per_eV_per_atom_in_ranges_from_the_fermi_level": {"−1.5 to 0 eV": 0.35, "−0.3 to 0 eV": 0.32, "0 to 0.3 eV": 0.28, "0 to 1.5 eV": 0.3}, "shares_at_the_fermi_level_percent": {"Ga 4p": 58, "Ga 4s": 7, "the rest": 35}, "states_at_the_fermi_level_per_eV_per_atom_of_its_element": {"Ga 4s": 0.061, "Ga 4p": 0.53}}, "structure": {"cell": {"a": 7.707, "c": 3.45}, "sites": [["Mg", "3f", 0.3823, 0, 0], ["Mg", "3g", 0.7229, 0, 0.5], ["Ga", "1a", 0, 0, 0], ["Ga", "2d", "1/3", "2/3", 0.5]], "relaxed_in": "r²SCAN", "starting_structure": "a calculated one from the Alexandria database"}, "ground_state": {"method": "r²SCAN", "program": "our DFT code", "energy_above_hull_meV_per_atom": 0, "magnetic_order": "none"}, "notes_on_the_results": {"notes": ["Within 1.5 eV of the Fermi level the density of states, per eV and atom and averaged over about 0.1 eV, is highest (0.41) at the upper end of that range. Within 1.5 eV of the Fermi level it is lowest (0.24) at +0.35 eV."]}, "run_times": {"this_property": ["Our DFT code, r²SCAN single point with density of states (9 atoms, 360 k-points, 1,900-point k-mesh for the density of states): 21 s on 16 vCPUs (AMD EPYC)."]}}